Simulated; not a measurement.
{"formula": "SrGeAs2", "space_group": "C2/c", "property": "spin–orbit splittings at the band edges", "method": {"name": "r²SCAN with spin–orbit coupling", "program": "dft", "known_error": "In our tests on 11 semiconductors with no atom heavier than tellurium, r²SCAN's split-off energies were typically 5% under the measured ones (in Carrier and Wei, arXiv:cond-mat/0403409), while its gaps are usually too narrow, and its spin splittings have had only one test against measurement (Sakano et al., arXiv:1205.3005)."}, "notes": ["The bands, and so the gap, were made self-consistent with spin–orbit coupling, with no atom moved.", "The crystal has an inversion, which with time reversal keeps every level twofold, so no band's spins are split.", "Coordinates of k are in the reciprocal axes of the conventional cell."], "caution": "The crystal's structure or ground state is in some doubt; see the notes after the results.", "values": {"r²SCAN_gap_without_the_coupling_eV": 0.8, "r²SCAN_gap_with_the_coupling_eV": 0.75, "valence_top_at": "Γ", "conduction_bottom_at": "near k = (0.06, 0, 0.25)", "valence_spin_splitting_meV": 0, "valence_spin_splitting_coefficient_α_eV_Å": 0, "conduction_spin_splitting_meV": 0, "conduction_spin_splitting_coefficient_α_eV_Å": 0}, "structure": {"cell": {"a": 10.929, "b": 10.863, "c": 14.434, "beta": 100.27}, "sites": [["Sr", "8f", 0.0176, 0.1708, 0.3935], ["Sr", "8f", 0.2079, 0.4514, 0.1232], ["Ge", "8f", 0.1027, 0.1881, 0.655], ["Ge", "8f", 0.1433, 0.4386, 0.8392], ["As", "4e", 0, 0.4102, 0.25], ["As", "4e", 0, 0.9449, 0.25], ["As", "8f", 0.0188, 0.3437, 0.9438], ["As", "8f", 0.1862, 0.0384, 0.5563], ["As", "8f", 0.2355, 0.1947, 0.2472]], "relaxed_in": "r²SCAN+rVV10", "starting_structure": "a calculated one from the Alexandria database"}, "ground_state": {"method": "r²SCAN+rVV10", "program": "dft", "energy_above_hull_meV_per_atom": 52, "magnetic_order": "none"}, "notes_on_the_results": {"notes": ["Without the coupling, neither edge is a threefold level that lies clear of the other bands, so no split-off energy is given.", "The remaining notes are on the crystal's structure and ground state.", "At its size, the gap in r²SCAN+rVV10 is typically 20 to 40% too narrow, by our tests, and can be under half the real one."]}, "run_times": {"this_property": ["r²SCAN single point (32 atoms, 16 k-points): 24 s on 4 vCPUs (AMD EPYC).", "r²SCAN single point (32 atoms, 48 k-points): 22 s on 16 vCPUs (AMD EPYC).", "r²SCAN single point with band energies, 4 runs (32 atoms, 30 k-points): from 16 s (bands at 15 k-points) to 54 s (bands at 78 k-points) on 16 vCPUs (AMD EPYC), summing to 2.0 min.", "r²SCAN+SOC single point with band energies (32 atoms, 24 k-points, with a search for the band edges over many further k-points): 79 s on 16 vCPUs (AMD EPYC).", "Together these used 61 vCPU-minutes."]}}